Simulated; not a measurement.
{"material": "amorphous SiO₂/largely crystalline HfO₂ with an oxide layer of 75% Te and 25% Ga", "family": "dipole layers between amorphous silica and largely crystalline hafnia", "design": {"dopant": "Ga", "codopant": "Te", "share": 75}, "added_cations_1e14_per_cm2": {"Ga": 1.81, "Te": 5.44}, "method": "Learned potentials made this structure. NEP89 quenched the two films, and PET-MAD relaxed them, and then, with every mass set to 25 u, melted the middle of the stack at 5000 K, held it at 3200 K for 4.5 ps, cooled it to 1400 K in 9 ps and then to 100 K, and relaxed it. r²SCAN at 500 eV (PAW, Γ point, dipole correction) then relaxed it for up to 12 steps, towards 0.12 eV/Å. Atoms tagged 0 stayed where the potentials put them, and those tagged 2 moved as one body. The undoped stacks' and crystalline oxides' values were calculated beforehand in the DFT code, with the same PAW files. A threshold shift is the vacuum step of a blank, which is the same stack with a layer of HfO₂, less this stack's.", "check_against_measurements": "This method missed its check: for six elements, differences between mean shifts were 0.32 V off, where 0.25 was allowed and predicting no change gives 0.44. That supports a large change's direction, and not its size. The other quantities are unchecked. No measured shift was compared for Ga. No measured shift was compared for Te.", "limits": "There is no silicon channel, gate metal or fixed charge, and the layer was put at the interface by hand. The potentials have no explicit long-range electrostatics. PET-MAD's energies favour large dipoles more than r²SCAN's do, so it probably exaggerates differences between layers. The slab's free faces can set its gap. The melt's height is fixed by an assumed volume for each oxide, which the added thickness mostly repeats.", "note": "This is one small glass. Its step scatters from glass to glass by 0.6 to 1.2 V, depending on the layer, so only the mean of many is a prediction. A state's shares are as the DFT code divides it among the atoms, and another division would give other shares.", "zero_of_the_shifts": "The blank only adds HfO₂ to HfO₂, which should shift nothing, yet its vacuum step lies 0.26 ± 0.05 V from that of the stack with no layer, for an unknown cause. So the zero of these shifts is unsure by about that much, and those from the blank were mostly more negative than the measured ones.", "threshold_shift_of_all_cells_V": {"mean": -0.64, "standard_error": 0.068, "cells": 127, "mean_from_the_stack_with_no_layer": -0.374}, "r2SCAN": {"vacuum_step_hafnia_less_silica_eV": -0.307, "slab_gap_eV": 3.09, "highest_filled_state_shares": {"O": 0.95, "Si": 0.0, "Hf": 0.05, "Te": 0.0, "Ga": 0.0}, "lowest_empty_state_shares": {"O": 0.44, "Si": 0.03, "Hf": 0.0, "Te": 0.53, "Ga": 0.0}, "threshold_shift_V": -1.238, "largest_force_left_eV_per_angstrom": 0.053, "dopants": {"Ga": {"effective_coordination_number": 4.88, "oxygen_bond_angstrom": 1.93, "share_of_its_oxygens_on_Si": 0.2, "share_of_its_oxygens_on_Hf": 0.8}, "Te": {"effective_coordination_number": 3.41, "oxygen_bond_angstrom": 1.943, "share_of_its_oxygens_on_Si": 0.42, "share_of_its_oxygens_on_Hf": 0.37}}, "Si_O_Si_bridges": 42, "oxygens_on_one_Si": 12, "O_O_bonds": 0}, "structure_from_the_learned_potentials": {"cell_angstrom": [10.5, 10.5, 30.0], "elements": "O Si Si Si O O O Si O O O O O O O Si O O Si Si O O Si O O Si O O Si O Si O Si O Si O O O Si O O O O O Si Si O O O Si O O O O Si O O Si O O O O O Si O Si O Si Si Si O O O O O Hf O Hf O O Hf Hf Hf Hf Hf O O O Hf O O O O Hf O Hf O O O O O O O O O O O O O Hf O Hf Hf O Hf Hf O O O O Hf Hf O O O Hf O O Hf O Hf Hf Hf O O O Hf O O O O Hf O O Te Te O O O O Te O O O O O Ga O O O O Te Te Ga O O Te", "tags": "11101010011010101100010010001110100001111110111101101010100001010011101011112111111121212122222122121222122212212221111121112221112222112212212111111111111111111111111", "positions_angstrom": [[0.005, 9.788, 12.304], [6.155, 0.168, 16.871], [0.798, 8.374, 12.337], [6.634, 8.382, 7.594], [7.719, 7.994, 14.926], [3.826, 2.789, 8.908], [6.838, 9.597, 11.579], [9.465, 2.589, 8.361], [0.504, 2.255, 7.897], [4.677, 8.91, 13.392], [8.72, 7.931, 10.493], [0.215, 10.23, 7.855], [2.061, 8.551, 13.308], [9.564, 5.928, 6.174], [6.236, 1.001, 15.472], [0.152, 10.073, 6.219], [10.345, 4.274, 12.931], [8.552, 2.817, 9.794], [8.408, 1.641, 5.924], [4.251, 2.934, 7.369], [5.741, 6.997, 7.595], [3.051, 0.336, 12.758], [5.97, 5.375, 7.516], [7.142, 5.053, 6.452], [2.086, 5.334, 12.201], [5.689, 0.572, 6.186], [8.088, 7.968, 7.05], [10.138, 7.206, 8.484], [10.232, 0.461, 11.195], [3.635, 7.243, 11.403], [7.198, 3.755, 10.036], [8.391, 1.663, 7.559], [4.371, 3.224, 10.34], [6.766, 9.087, 9.036], [2.854, 0.858, 6.232], [1.548, 0.157, 5.56], [4.211, 0.313, 5.516], [0.941, 0.785, 10.093], [10.124, 7.222, 10.072], [1.337, 6.38, 17.213], [3.544, 2.469, 11.474], [4.772, 0.644, 17.618], [4.018, 4.807, 10.431], [4.683, 4.481, 7.069], [5.59, 2.41, 15.022], [3.199, 9.595, 13.806], [5.209, 3.362, 16.303], [5.938, 2.81, 10.465], [3.076, 2.492, 6.307], [0.196, 2.72, 13.301], [0.894, 8.039, 10.728], [6.43, 4.784, 8.952], [0.096, 6.989, 12.946], [9.149, 4.119, 7.965], [0.471, 5.548, 12.191], [2.651, 0.53, 7.842], [5.03, 6.523, 17.347], [9.586, 7.378, 6.951], [9.504, 0.503, 5.526], [8.792, 3.213, 5.526], [6.974, 1.133, 5.336], [10.06, 2.36, 14.734], [6.045, 9.573, 6.681], [3.199, 1.929, 12.939], [5.433, 1.809, 7.223], [8.686, 4.574, 6.471], [8.922, 0.02, 10.312], [7.827, 9.295, 10.336], [3.592, 5.683, 11.716], [1.196, 0.878, 8.476], [10.098, 1.794, 12.103], [10.424, 8.464, 6.054], [8.389, 2.689, 20.893], [5.588, 9.142, 16.531], [1.328, 2.689, 20.982], [8.302, 6.689, 19.427], [10.092, 1.299, 22.849], [3.096, 3.985, 20.528], [4.838, 2.679, 21.038], [10.049, 8.0, 19.09], [1.303, 1.43, 19.217], [10.067, 4.108, 20.563], [10.033, 9.44, 20.494], [6.532, 9.345, 20.595], [6.592, 5.078, 24.238], [3.168, 5.49, 18.772], [4.844, 9.03, 24.602], [1.052, 1.709, 17.083], [4.844, 7.662, 23.132], [8.77, 5.303, 15.216], [3.088, 3.828, 22.652], [6.592, 6.546, 22.843], [10.096, 3.828, 22.655], [10.092, 5.077, 24.24], [3.09, 1.299, 22.846], [3.514, 9.452, 17.131], [4.839, 3.781, 24.602], [1.345, 9.027, 24.604], [4.793, 5.158, 20.78], [10.091, 6.547, 22.847], [9.957, 5.51, 19.01], [1.344, 3.78, 24.614], [1.341, 0.97, 24.664], [8.342, 0.973, 24.663], [1.342, 10.497, 20.802], [8.339, 6.225, 24.661], [6.599, 3.826, 22.654], [4.843, 0.971, 24.656], [3.153, 2.522, 19.107], [4.843, 2.412, 23.131], [6.6, 9.075, 22.648], [8.416, 1.536, 19.015], [1.342, 7.662, 23.129], [1.341, 6.224, 24.661], [8.343, 7.664, 23.13], [1.147, 6.641, 19.219], [7.46, 4.687, 11.363], [4.778, 7.982, 21.041], [6.245, 7.148, 11.621], [8.005, 6.972, 17.236], [10.092, 10.324, 24.235], [3.009, 9.326, 20.461], [1.453, 7.93, 20.883], [6.043, 5.897, 15.185], [3.094, 6.548, 22.847], [6.595, 10.327, 24.234], [10.094, 9.076, 22.648], [8.341, 7.989, 21.034], [6.6, 3.981, 20.547], [3.382, 8.077, 18.837], [1.342, 2.415, 23.138], [8.344, 2.416, 23.136], [3.091, 10.323, 24.233], [8.347, 3.782, 24.613], [7.378, 0.145, 17.871], [8.332, 5.224, 20.899], [3.091, 5.076, 24.238], [6.596, 1.298, 22.844], [1.812, 2.576, 13.423], [4.844, 6.224, 24.664], [8.346, 9.03, 24.605], [4.941, 6.65, 19.416], [3.092, 9.075, 22.647], [6.561, 7.986, 19.16], [5.041, 8.68, 11.509], [10.341, 3.028, 16.575], [1.384, 5.188, 20.632], [6.493, 2.49, 19.098], [10.073, 0.314, 19.002], [4.843, 10.475, 20.265], [9.176, 7.088, 15.694], [10.309, 5.723, 10.703], [3.094, 10.154, 15.292], [10.179, 2.852, 18.984], [8.146, 0.011, 20.518], [3.191, 7.724, 16.035], [4.811, 1.627, 19.315], [4.733, 5.211, 12.851], [8.604, 2.411, 17.02], [6.655, 5.414, 19.082], [4.41, 2.263, 13.954], [6.904, 4.477, 16.163], [6.618, 5.668, 12.8], [6.323, 7.479, 16.25], [2.469, 10.337, 18.591], [6.83, 3.421, 14.48], [3.162, 5.955, 16.711]]}, "structure_after_r2SCAN": {"cell_angstrom": [10.5, 10.5, 30.0], "elements": "O Si Si Si O O O Si O O O O O O O Si O O Si Si O O Si O O Si O O Si O Si O Si O Si O O O Si O O O O O Si Si O O O Si O O O O Si O O Si O O O O O Si O Si O Si Si Si O O O O O Hf O Hf O O Hf Hf Hf Hf Hf O O O Hf O O O O Hf O Hf O O O O O O O O O O O O O Hf O Hf Hf O Hf Hf O O O O Hf Hf O O O Hf O O Hf O Hf Hf Hf O O O Hf O O O O Hf O O Te Te O O O O Te O O O O O Ga O O O O Te Te Ga O O Te", "tags": "11101010011010101100010010001110100001111110111101101010100001010011101011112111111121212122222122121222122212212221111121112221112222112212212111111111111111111111111", "positions_angstrom": [[-0.001, 9.808, 12.298], [5.978, 0.059, 16.78], [0.779, 8.387, 12.31], [6.634, 8.382, 7.594], [7.527, 7.846, 14.835], [3.826, 2.789, 8.908], [6.858, 9.636, 11.572], [9.465, 2.589, 8.361], [0.504, 2.255, 7.897], [4.662, 8.944, 13.371], [8.705, 7.935, 10.486], [0.215, 10.23, 7.855], [2.075, 8.53, 13.227], [9.564, 5.928, 6.174], [6.086, 0.854, 15.36], [0.152, 10.073, 6.219], [10.37, 4.293, 12.917], [8.535, 2.827, 9.789], [8.408, 1.641, 5.924], [4.251, 2.934, 7.369], [5.741, 6.997, 7.595], [3.018, 0.335, 12.678], [5.97, 5.375, 7.516], [7.142, 5.053, 6.452], [2.094, 5.405, 12.161], [5.689, 0.572, 6.186], [8.088, 7.968, 7.05], [10.138, 7.206, 8.484], [10.233, 0.472, 11.182], [3.694, 7.279, 11.31], [7.182, 3.766, 10.059], [8.391, 1.663, 7.559], [4.347, 3.25, 10.339], [6.766, 9.087, 9.036], [2.854, 0.858, 6.232], [1.548, 0.157, 5.56], [4.211, 0.313, 5.516], [0.951, 0.78, 10.086], [10.11, 7.232, 10.068], [1.105, 6.327, 17.12], [3.456, 2.517, 11.435], [4.606, 0.56, 17.535], [4.006, 4.833, 10.386], [4.683, 4.481, 7.069], [5.542, 2.314, 14.952], [3.17, 9.606, 13.741], [5.156, 3.221, 16.265], [5.911, 2.831, 10.493], [3.076, 2.492, 6.307], [0.161, 2.728, 13.277], [0.874, 8.066, 10.701], [6.43, 4.784, 8.952], [0.073, 7.009, 12.918], [9.149, 4.119, 7.965], [0.476, 5.572, 12.177], [2.651, 0.53, 7.842], [4.798, 6.453, 17.247], [9.586, 7.378, 6.951], [9.504, 0.503, 5.526], [8.792, 3.213, 5.526], [6.974, 1.133, 5.336], [9.972, 2.347, 14.676], [6.045, 9.573, 6.681], [3.146, 1.928, 12.888], [5.433, 1.809, 7.223], [8.686, 4.574, 6.471], [8.94, 0.022, 10.28], [7.831, 9.31, 10.33], [3.606, 5.728, 11.667], [1.196, 0.878, 8.476], [10.087, 1.819, 12.057], [10.424, 8.464, 6.054], [8.166, 2.638, 20.797], [5.406, 9.037, 16.462], [1.096, 2.638, 20.888], [8.067, 6.626, 19.357], [9.854, 1.259, 22.761], [2.864, 3.927, 20.442], [4.61, 2.622, 20.938], [9.813, 7.938, 19.002], [1.084, 1.356, 19.143], [9.838, 4.049, 20.476], [9.802, 9.373, 20.409], [6.301, 9.284, 20.516], [6.354, 5.038, 24.149], [2.933, 5.438, 18.66], [4.605, 8.99, 24.514], [0.836, 1.625, 17.012], [4.605, 7.622, 23.044], [8.702, 5.254, 15.227], [2.85, 3.788, 22.564], [6.354, 6.506, 22.755], [9.857, 3.788, 22.567], [9.853, 5.037, 24.152], [2.852, 1.259, 22.758], [3.323, 9.392, 17.061], [4.601, 3.741, 24.514], [1.106, 8.987, 24.515], [4.55, 5.103, 20.682], [9.853, 6.507, 22.759], [9.722, 5.44, 18.917], [1.106, 3.74, 24.526], [1.103, 0.93, 24.576], [8.104, 0.933, 24.575], [1.12, 10.443, 20.72], [8.1, 6.185, 24.573], [6.361, 3.786, 22.566], [4.605, 0.931, 24.568], [2.936, 2.458, 19.018], [4.604, 2.372, 23.043], [6.361, 9.035, 22.56], [8.204, 1.468, 18.931], [1.103, 7.622, 23.041], [1.103, 6.183, 24.573], [8.104, 7.624, 23.041], [0.902, 6.577, 19.132], [7.429, 4.72, 11.368], [4.542, 7.926, 20.948], [6.266, 7.206, 11.73], [7.797, 6.925, 17.178], [9.854, 10.284, 24.147], [2.784, 9.265, 20.379], [1.215, 7.878, 20.78], [5.932, 5.735, 15.153], [2.856, 6.508, 22.759], [6.356, 10.287, 24.145], [9.856, 9.036, 22.56], [8.107, 7.947, 20.944], [6.37, 3.92, 20.462], [3.171, 8.018, 18.748], [1.103, 2.374, 23.05], [8.106, 2.376, 23.048], [2.853, 10.283, 24.145], [8.109, 3.742, 24.525], [7.214, 0.078, 17.76], [8.099, 5.172, 20.819], [2.853, 5.036, 24.15], [6.358, 1.258, 22.756], [1.771, 2.554, 13.429], [4.606, 6.184, 24.576], [8.107, 8.99, 24.517], [4.711, 6.589, 19.324], [2.853, 9.035, 22.558], [6.328, 7.921, 19.08], [5.069, 8.715, 11.511], [10.182, 2.985, 16.524], [1.159, 5.134, 20.536], [6.284, 2.417, 19.014], [9.856, 0.241, 18.921], [4.616, 10.42, 20.178], [9.002, 7.047, 15.681], [10.304, 5.736, 10.692], [3.004, 10.149, 15.22], [9.957, 2.783, 18.892], [7.907, -0.042, 20.415], [2.959, 7.675, 15.967], [4.596, 1.567, 19.223], [4.734, 5.242, 12.795], [8.422, 2.39, 16.909], [6.424, 5.344, 18.992], [4.381, 2.258, 13.862], [6.815, 4.339, 16.155], [6.612, 5.686, 12.84], [6.123, 7.361, 16.185], [2.266, 10.281, 18.507], [6.811, 3.302, 14.472], [2.928, 5.911, 16.633]]}, "run_times": ["melt and quench of 2 cells with the learned potential PET-MAD, 64 runs (167 atoms): 2,304 to 5,700 s each on 4 vCPUs (AMD EPYC, Intel Xeon).", "r²SCAN relaxation, 128 runs (167 atoms): 124 to 1,288 s each on 16 vCPUs (AMD EPYC, Intel Xeon).", "HSE06 single point, 3 runs (167 atoms): 437 to 602 s each on 16 vCPUs (AMD EPYC)."]}